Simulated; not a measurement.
{"formula": "K2AcUS4", "space_group": "P2/m", "property": "refractive index and optical absorption", "method": {"name": "r²SCAN+rVV10 by independent particles, moved to HSE06's gap, without excitons, local fields, phonons or spin–orbit coupling", "program": "dft", "known_error": "In our test on PbTe, whose gap spin–orbit coupling nearly closes, this method falsely made it a solar cell of 28% efficiency."}, "notes": ["Spin–orbit coupling, which is left out, splits a partly filled f shell, and may change the gap and this spectrum markedly.", "The onsets share the error of HSE06's gap. We have no test on such magnets, and in our tests on four magnetic dioxides of actinides HSE06 missed the measured gap by 0.3 eV on average.", "The remaining notes are on the crystal's structure and ground state.", "A partly filled 5f shell has several states in r²SCAN, and a calculation can end in one that is up to 0.1 eV per atom above the lowest, with another gap and another ranking of the magnetic orders.", "The ground state's moments on uranium are the spins alone, without the orbital moments that spin–orbit coupling brings. The real moments on uranium, and their order, may be quite different, or they may vanish.", "r²SCAN puts the filled 5f levels of uranium too high and the empty ones too low, so the real gap may be much wider than r²SCAN's.", "With spin–orbit coupling a gap in r²SCAN+rVV10 is usually too narrow, so it needn't be nearer the real one than the gap without.", "r²SCAN+rVV10 can choose the wrong magnetic order, or give one to a crystal that really has none."], "caution": "Some of these results are doubtful; see the notes after them.", "structure": {"cell": {"a": 7.426, "b": 4.281, "c": 7.693, "beta": 108.78}, "sites": [["K", "1a", 0, 0, 0], ["K", "1e", 0.5, 0.5, 0], ["Ac", "1f", 0, 0.5, 0.5], ["U", "1g", 0.5, 0, 0.5], ["S", "2m", 0.2514, 0, 0.717], ["S", "2n", 0.2756, 0.5, 0.2903]], "relaxed_in": "r²SCAN+rVV10", "starting_structure": "a calculated one from the Alexandria database"}, "values": {"refractive_index_at_long_wavelengths": 2.4, "electronic_permittivity": 5.75, "refractive_index_at_589_nm": 1.96, "refractive_index_at_589_nm_by_polarisation": {"along b": 1.79, "at 7° from a": 2.05, "nearly perpendicular to the ab plane": 2.08}, "birefringence_at_long_wavelengths": 0.524, "birefringence_at_589_nm": 0.298, "abbe_number": null, "onset_of_direct_absorption_at_1_per_μm_eV": 1.02, "onset_above_band_gap_eV": 0.0, "onset_of_direct_absorption_at_10_per_μm_eV": 1.47, "direct_absorption_at_589_nm_per_μm": 8.3, "efficiency_of_an_ideal_solar_cell_0.5_μm_thick_by_direct_absorption_percent": 31.3}, "ground_state": {"method": "r²SCAN+rVV10", "program": "dft", "energy_above_hull_meV_per_atom": 16, "magnetic_order": "ferromagnetic", "kind_of_order_is_decided_in_this_method": false}, "notes_on_the_results": {"notes": ["Spin–orbit coupling takes much of r²SCAN+rVV10's gap, so this spectrum, which lacks it, may be far from the real one.", "Every transition is moved up by 0.84 eV, which makes the least direct gap 1.02 eV, as in HSE06. That is also its band gap.", "The transition across r²SCAN+rVV10's least direct gap, at Γ, is weak: its Kane energy 2|p|²/m is 0.24 eV, as a mean over polarisations. No transition at that point up to 3.0 eV higher has a mean Kane energy of 1 eV.", "Some polarisation reaches 1 per μm at 1.02 eV, and at 1.34 eV all of them do, a spread of 0.32 eV. The first polarisation lies along b and the last nearly perpendicular to the ab plane, 90° apart.", "Up to 8 eV, the mean ε₂, smoothed by 0.1 eV, has a peak of 3.3 at 1.5 eV.", "Light of 589 nm lies above the direct gap, so the index there is the real part of a complex one, which we haven't tested and which can change fast with the wavelength. The mean index rises by 0.0095 from 656 to 486 nm, for an Abbe number of 102.0, which doesn't count, since the crystal absorbs at or near those wavelengths.", "Sunlight (AM1.5G) offers 46.9 mA/cm² above the band gap of 1.02 eV, of which a film 500 nm thick on a mirror, with no reflection at its front, absorbs 46.3. With only the radiative loss of a perfect absorber with that gap, a film's efficiency would be 31.3%. That is as uncertain as the absorption near the edge.", "The shift exceeds the gap that it corrects, so the strength of the absorption near the edge is uncertain. Where that absorption is strong, the index is uncertain too, even at long wavelengths. In a magnet one shift for all transitions is crude, and those within an ion's own shell, which colour many such crystals, are missing. With uranium, spin–orbit coupling could lower the edge by anything from almost nothing to about 1.2 eV, and no value from this spectrum is corrected for that. If p, d or f levels of uranium form a band edge, spin–orbit coupling mixes them, which can brighten a weak or forbidden transition, though not one that parity forbids, and can shrink the spread between polarisations. r²SCAN+rVV10 misplaces the f levels of uranium, so the transitions from or to them are unreliable.", "The remaining notes are on the crystal's structure and ground state.", "The magnetic order is undecided, since the lowest states are too close to rank with confidence.", "The gap depends on the order: in r²SCAN+rVV10 and on the same k-points, another state, with opposed spins and no net moment, has a gap that is 0.08 eV wider."]}, "run_times": {"this_property": ["HSE06 single point with band energies, 2 runs (8 atoms, 45 k-points, bands at 9 k-points, spin-polarised): 7.6 to 21 min each on 16 vCPUs (Intel Xeon).", "PBEsol+U single point, 2 runs (8 atoms, 12 k-points, spin-polarised): 6 s to 2.0 min each on 4 vCPUs (Intel Xeon).", "PBEsol+U search for the lowest filling of the orbitals (8 atoms, 12 k-points, spin-polarised, light settings): 69 s on 4 vCPUs (Intel Xeon).", "r²SCAN+rVV10 single point with independent-particle optics, 2 runs (8 atoms, 200 k-points, spin-polarised): 4.1 min (1 k-point for the optics, 35 empty bands) and 16 min (66 empty bands, k·p interpolation between the k-points) on 16 vCPUs (Intel Xeon).", "Together these used 13 vCPU-hours."]}}